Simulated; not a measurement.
{"formula": "CuGeO3", "space_group": "Pbam", "property": "band gap", "method": {"name": "HSE06, without phonons or spin–orbit coupling", "program": "dft", "known_error": "In our tests on nine magnetic oxides of copper, HSE06's gap was always wider than the measured one, by 1.4 eV on average."}, "notes": ["Whether the gap is direct is judged in the zone of the magnetic cell, which is twice as large as the crystal's primitive cell and folds its bands.", "Excitations within a partly filled d shell can absorb light far below this gap.", "The remaining notes are on the crystal's structure and ground state.", "A crystal with this formula and space group has been made, but this one began from another, predicted structure, and needn't have the same arrangement of atoms.", "r²SCAN can choose the wrong magnetic order, or give one to a crystal that really has none."], "caution": "The crystal's structure or ground state is in some doubt; see the notes after the results.", "values": {"band_gap_eV": 4.02, "gap_type": "indirect, but nearly direct", "least_direct_gap_eV": 4.03, "sizes_of_the_largest_moments_within_atomic_spheres_μB": {"Cu": 0.77, "O": 0.11}}, "measured": ["Measured on Cu6Ge6O18 (dehydrated dioptase type, R-3): band gap 3.47 eV (powder, 300 K, UV-VIS reflectance).", "Measured on CuGeO3 (Pmma): optical gap 3.5 eV (roughly, at an unstated temperature, from the absorption edge)."], "structure": {"cell": {"a": 8.224, "b": 10.103, "c": 5.793}, "sites": [["Cu", "4e", 0, 0, 0.2482], ["Cu", "4f", 0, 0.5, 0.2489], ["Ge", "4g", 0.1515, 0.2635, 0], ["Ge", "4h", 0.2372, 0.7055, 0.5], ["O", "4g", 0.0153, 0.6271, 0], ["O", "4g", 0.1057, 0.095, 0], ["O", "4h", 0.0537, 0.618, 0.5], ["O", "4h", 0.0942, 0.0993, 0.5], ["O", "8i", 0.2389, 0.8078, 0.2519]], "relaxed_in": "r²SCAN", "starting_structure": "a calculated one from the Open Quantum Materials Database"}, "ground_state": {"method": "r²SCAN", "program": "dft", "energy_above_hull_meV_per_atom": 33, "band_gap_eV": 1.64, "magnetic_order": "antiferromagnetic"}, "notes_on_the_results": {"notes": ["The remaining notes are on the crystal's structure and ground state.", "In rougher runs, whose k-points may differ, another magnetic order lies only 2.6 meV per Cu above the one that is given, and has a gap in r²SCAN that is about 0.3 eV narrower."]}, "run_times": {"this_property": ["HSE06 single point with band energies (80 atoms, 4 k-points, bands at 2 k-points, spin-polarised): 75 s on 32 vCPUs (Intel Xeon)."]}}